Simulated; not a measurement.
{"formula": "La2SiO5", "space_group": "P2_1/c", "property": "Seebeck coefficient against doping and temperature", "of": {"carriers": "holes"}, "method": {"name": "Boltzmann equation at a constant relaxation time, on HSE06's bands with spin–orbit coupling, as our own script fitted them to its levels and r²SCAN's", "program": "The DFT code and BoltzTraP2 26.3.1"}, "notes": ["BoltzTraP2 interpolated the bands from 64 k-points that symmetry leaves distinct, and misses further points near the edges by about 3 meV.", "Each mass is that of one parabolic band with as many holes and the same conductivity or Seebeck coefficient.", "The values without an axis are for grains of all orientations side by side. In so low a symmetry the axes are the conductivity's principal ones, which are found anew at each doping and temperature.", "While one sign of carrier conducts, the coefficient depends on how the relaxation time changes with energy, and not on its length. The second set of values has scattering in proportion to the density of states, which in doped crystals missed measurements by more, nearly always falling short, and sometimes had the wrong sign.", "The highest power factor is sought among the dopings of 10¹⁷ to 10²¹ per cm³ that give the coefficient the carriers' own sign, and leave the Fermi level within 0.5 eV of the gap.", "Doping only moves the Fermi level in the static crystal's bands, which is crude at 10²¹ per cm³. Phonon drag and polarons are left out, and whether the crystal can be so doped or so heated isn't calculated.", "The remaining notes are on the crystal's structure and ground state.", "The gap in r²SCAN is typically 20 to 30% too narrow, by our tests."], "caution": "Some of these results are doubtful; see the notes after them.", "structure": {"cell": {"a": 9.307, "b": 7.591, "c": 7.023, "beta": 108.86}, "sites": [["La", "4e", 0.0106, 0.125, 0.233], ["La", "4e", 0.3895, 0.1566, 0.0947], ["Si", "4e", 0.299, 0.5755, 0.0421], ["O", "4e", 0.112, 0.1269, 0.9531], ["O", "4e", 0.1207, 0.6313, 0.9944], ["O", "4e", 0.2916, 0.0725, 0.3674], ["O", "4e", 0.3656, 0.0372, 0.7515], ["O", "4e", 0.4087, 0.7412, 0.0529]], "relaxed_in": "r²SCAN", "starting_structure": "a calculated one from the Materials Project"}, "values": {"net_doping_per_cm3": [1e+18, 1e+19, 1e+20, 1e+21], "seebeck_coefficient_microvolt_per_K": {"300 K": [605, 407, 217, 64], "600 K": [700, 501, 305, 123], "900 K": [756, 558, 361, 171]}, "seebeck_coefficient_with_scattering_by_density_of_states_microvolt_per_K": {"300 K": [534, 336, 149, 5], "600 K": [634, 436, 240, 56], "900 K": [694, 496, 298, 106]}, "seebeck_coefficient_by_axis_microvolt_per_K": {"best conducting": {"300 K": [616, 418, 227, 64], "600 K": [698, 499, 302, 112], "900 K": [744, 546, 348, 153]}, "second": {"300 K": [590, 392, 202, 49], "600 K": [689, 491, 295, 120], "900 K": [755, 557, 360, 175]}, "third": {"300 K": [577, 379, 189, 114], "600 K": [738, 540, 348, 198], "900 K": [818, 620, 423, 238]}}, "conductivity_over_relaxation_time_1e18_per_ohm_m_s": {"300 K": [0.01, 0.1, 0.93, 5.5], "600 K": [0.0054, 0.054, 0.52, 3.7], "900 K": [0.0032, 0.032, 0.31, 2.5]}, "conductivity_over_relaxation_time_by_axis_1e18_per_ohm_m_s": {"best conducting": {"300 K": [0.019, 0.19, 1.8, 12], "600 K": [0.011, 0.11, 1.0, 7.3], "900 K": [0.0061, 0.061, 0.59, 4.7]}, "second": {"300 K": [0.0084, 0.083, 0.75, 3.8], "600 K": [0.004, 0.04, 0.38, 2.6], "900 K": [0.0023, 0.023, 0.23, 1.8]}, "third": {"300 K": [0.003, 0.03, 0.25, 1.1], "600 K": [0.0016, 0.016, 0.15, 1.2], "900 K": [0.0012, 0.012, 0.12, 1.1]}}, "fermi_level_below_the_valence_band_top_eV": {"300 K": [-0.12, -0.06, 0.0, 0.1], "600 K": [-0.32, -0.2, -0.08, 0.06], "900 K": [-0.54, -0.36, -0.18, 0.01]}, "conductivity_mass_in_electron_masses": {"300 K": [2.8, 2.8, 3.0, 5.1], "600 K": [5.2, 5.2, 5.4, 7.6], "900 K": [8.8, 8.8, 9.0, 11]}, "seebeck_mass_in_electron_masses": {"300 K": [2.4, 2.4, 2.4, 2.2], "600 K": [2.5, 2.5, 2.5, 2.3], "900 K": [2.6, 2.6, 2.5, 2.5]}, "highest_power_factor_over_relaxation_time_1e10_W_per_m_K2_s": {"300 K": 4.7, "600 K": 6.8, "900 K": 7.5}, "doping_at_that_power_factor_per_cm3": {"300 K": 2e+20, "600 K": 4e+20, "900 K": 8e+20}, "seebeck_coefficient_at_that_power_factor_microvolt_per_K": {"300 K": 168, "600 K": 186, "900 K": 192}, "gap_of_these_bands_eV": 6.22}, "ground_state": {"method": "r²SCAN", "program": "dft", "energy_above_hull_meV_per_atom": 0, "magnetic_order": "none"}, "notes_on_the_results": {"notes": ["The bands are r²SCAN's, corrected by a fit to HSE06's own levels at 60 k-points. Near the edges the fit misses a point that is left out of it by about 30 meV, on average.", "The bands have a gap of 6.22 eV, against a gap of 5.10 eV in r²SCAN with spin–orbit coupling. HSE06 places f bands only roughly, so these results would be unreliable if the narrow f bands of La lay near a band edge, which this calculation doesn't tell.", "Within 0.3 eV of their top, the valence bands have maxima at the zone-boundary point k = (0.5, 0, 0) (one valley), at the zone-boundary point k = (0, 0, 0.5) (one valley, 0.16 eV lower), at the zone-boundary point k = (0.5, 0.5, −0.5) (one valley, 0.17 eV lower) and at a point near k = (0.33, 0, 0.3) (2 valleys, 0.26 eV lower). Here k is in the reciprocal axes of the conventional cell. Near the conduction band's bottom the fit misses one of HSE06's own levels by 60 meV. Valleys with a barrier of under 15 meV between them count as one.", "The remaining notes are on the crystal's structure and ground state.", "Learned potentials relaxed some other structures of this formula and put them higher, and DFT didn't calculate them, so one may still be lower."], "on_the_method": {"known_error": "In our only tests with gaps over 1 eV in r²SCAN, on three oxides and TiCoSb, whose gaps reach 2.2 eV, it fell short of all 14 measured coefficients, typically by a third."}}, "run_times": {"this_property": ["r²SCAN+SOC single point with band energies, 6 runs (32 atoms, 24 k-points): from 21 s (bands at 5 k-points) to 79 s (bands at 42 k-points) on 16 vCPUs (AMD EPYC), summing to 4.4 min.", "Gaussian-process model of a hybrid's correction to the bands, 5 runs: 1 to 4 s each on 4 vCPUs, summing to 10 s.", "HSE06+SOC single point with band energies, 9 runs (32 atoms, 12 k-points, bands at 6 k-points, light settings): 2.5 to 4.1 min each on 32 vCPUs (AMD EPYC), summing to 28 min.", "BoltzTraP2, band interpolation and Boltzmann transport (32 atoms, 30 bands, 64 irreducible k-points): 21 s on 4 vCPUs (AMD EPYC).", "BoltzTraP2, band interpolation and search for valleys (32 atoms, 30 bands, 64 irreducible k-points): 10 s on 4 vCPUs (AMD EPYC).", "Together these used 16 vCPU-hours."]}}